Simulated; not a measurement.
{"material": "amorphous B₂O₃ on Ga₂AsP", "family": "amorphous insulators on silicon, germanium and other cubic channels", "design": {"channel": "Ga2AsP", "host": "B", "guest": null, "share": 0.3, "nitrogen": 0}, "what": "one periodic stack of amorphous B₂O₃ and Ga₂AsP(001), with two interfaces", "formula": "Ga48As20B64O108P20", "method": "A stack is periodic, with two abrupt interfaces on Ga₂AsP(001), and has no native oxide, interlayer, hydrogen or fixed charge. Both of the channel's faces end in Ga. The insulator has just enough extra anions to take the electrons of the faces' cut bonds. The channel is an unstrained, ordered cell of eight atoms, and not a random alloy. The insulator was melted and quenched between the faces by the learned potential PET-MAD, with every mass set to 25 u, under restraints that keep the channel whole, its back bonds free of anions, the anions apart and the film unpolarised. Then r²SCAN relaxed it for up to about eight steps at one k-point, with the channel's inner planes held, and lined up the two sides by the potentials at their atoms. The insulator's edges are medians over 6 cells of the glass alone, which PET-MAD quenched and r²SCAN relaxed. They are from PBE0 with 1/ε∞ of exact exchange, in one snapshot of PET-MAD's zero-point and 300 K vibrations. The channel's edges are HSE06's at r²SCAN's lattice, with the valence edge raised as spin–orbit coupling raises r²SCAN's. The code is our DFT code, but for the channel's lattice and spin–orbit shift and the glass's ε∞, which are VASP's.", "check_against_measurements": {"summary": "This method failed its check, against internal photoemission from one group on 12 channels and photoemission from seven groups on silicon. Between channels, a change in the insulator's conduction edge over the channel's valence edge was 0.68 eV off (root mean square), where 0.5 was allowed and predicting no change gives 0.70. A change of insulator was 0.69 eV off for electrons, against 0.64, and 0.87 for holes, against 0.92. Without silica, both were about twice as far off as predicting no change. Against internal photoemission, the conduction edges of insulators other than silica lay 0.5 eV too low on silicon, on average, and 0.5 eV too high on germanium. Barriers for holes were 0.7 eV too high on average, and Al₂O₃'s and HfO₂'s on silicon 0.9 to 2.3 eV too high. Nine of the alloy channels weren't compared, SiGe among them. The channel's gap, which the barrier for electrons subtracts, is unchecked, as are the density, the permittivity and the bonds.", "properties": {}}, "caveats": ["The potential feels no long-range field, and it sets where the ions near the interface end up, and so the interface's dipole. Melting eight pairs again in r²SCAN moved their mean barriers by up to 0.7 eV, and the standard errors leave that out.", "A stack has a gap if r²SCAN gives it over 0.3 eV at its one k-point. The others are averaged in, and the mean is unsound if they are the majority.", "By our own rule, a cell is partly crystallised if its cations' strongest Bragg peak is over half a perfect crystal's. Glassy ones have 0.15 to 0.4 of it, and some lie between.", "The hybrid's gaps of these glasses can miss those of real films by about 2 eV either way. Silica's is 9.9 eV against a measured 8.9 (Afanas'ev and Stesmans, 2000)."], "this_stack": {"electron_barrier_ev": 4.116, "hole_barrier_ev": 4.453, "r2scan_gap_at_one_k_point_ev": 2.069}, "mean_of_all_stacks": {"electron_barrier_ev": 4.107, "hole_barrier_ev": 4.462, "percent_with_a_gap": 100.0}, "partly_crystallised": false, "strongest_bragg_peak_of_the_cations": 0.154, "mean_atom_of_the_channel_faces": {"bonds_to_insulator_anions": 2.0, "bonds_to_insulator_cations": 0.0, "bonds_along_the_face": 0.0, "share_with_under_four_bonds": 0.062}, "largest_force_left_ev_angstrom": 0.125, "quench_ps": 13.8, "structure_from_learned_potential": {"lattice_angstrom": [[11.115, 0.0, 0.0], [0.0, 11.115, 0.0], [0.0, 0.0, 35.789]], "sites_fractional": [["Ga", 0.9995, 0.9912, 0.374], ["Ga", 0.2725, 0.2523, 0.39], ["Ga", 0.9928, 0.4723, 0.3836], ["Ga", 0.2685, 0.7843, 0.3854], ["Ga", 0.5002, 0.9845, 0.3917], ["Ga", 0.7589, 0.2738, 0.3884], ["Ga", 0.4845, 0.4594, 0.393], ["Ga", 0.771, 0.7821, 0.3897], ["P", 0.1323, 0.364, 0.3495], ["As", 0.3799, 0.1169, 0.3491], ["P", 0.1343, 0.8741, 0.3428], ["As", 0.3812, 0.623, 0.3547], ["P", 0.6232, 0.3736, 0.3493], ["As", 0.8699, 0.1341, 0.3471], ["P", 0.6291, 0.8763, 0.35], ["As", 0.8744, 0.626, 0.3524], ["Ga", 0.0074, 0.2509, 0.3094], ["Ga", 0.2519, 0.0081, 0.3083], ["Ga", 0.0028, 0.7449, 0.3097], ["Ga", 0.2489, 0.503, 0.3125], ["Ga", 0.5042, 0.246, 0.3111], ["Ga", 0.7429, 0.0021, 0.3099], ["Ga", 0.5055, 0.747, 0.3122], ["Ga", 0.743, 0.5016, 0.3115], ["P", 0.125, 0.125, 0.2718], ["As", 0.375, 0.375, 0.2718], ["P", 0.125, 0.625, 0.2718], ["As", 0.375, 0.875, 0.2718], ["P", 0.625, 0.125, 0.2718], ["As", 0.875, 0.375, 0.2718], ["P", 0.625, 0.625, 0.2718], ["As", 0.875, 0.875, 0.2718], ["Ga", 0.0044, 0.0, 0.2329], ["Ga", 0.2456, 0.25, 0.2329], ["Ga", 0.0044, 0.5, 0.2329], ["Ga", 0.2456, 0.75, 0.2329], ["Ga", 0.5044, 0.0, 0.2329], ["Ga", 0.7456, 0.25, 0.2329], ["Ga", 0.5044, 0.5, 0.2329], ["Ga", 0.7456, 0.75, 0.2329], ["P", 0.125, 0.375, 0.1941], ["As", 0.375, 0.125, 0.1941], ["P", 0.125, 0.875, 0.1941], ["As", 0.375, 0.625, 0.1941], ["P", 0.625, 0.375, 0.1941], ["As", 0.875, 0.125, 0.1941], ["P", 0.625, 0.875, 0.1941], ["As", 0.875, 0.625, 0.1941], ["Ga", 0.0044, 0.25, 0.1553], ["Ga", 0.2456, 0.0, 0.1553], ["Ga", 0.0044, 0.75, 0.1553], ["Ga", 0.2456, 0.5, 0.1553], ["Ga", 0.5044, 0.25, 0.1553], ["Ga", 0.7456, 0.0, 0.1553], ["Ga", 0.5044, 0.75, 0.1553], ["Ga", 0.7456, 0.5, 0.1553], ["P", 0.125, 0.125, 0.1165], ["As", 0.375, 0.375, 0.1165], ["P", 0.125, 0.625, 0.1165], ["As", 0.375, 0.875, 0.1165], ["P", 0.625, 0.125, 0.1165], ["As", 0.875, 0.375, 0.1165], ["P", 0.625, 0.625, 0.1165], ["As", 0.875, 0.875, 0.1165], ["Ga", 0.0042, 0.0082, 0.0766], ["Ga", 0.2495, 0.2416, 0.078], ["Ga", 0.0036, 0.5001, 0.078], ["Ga", 0.2412, 0.7523, 0.0779], ["Ga", 0.5051, 0.002, 0.0777], ["Ga", 0.7453, 0.2525, 0.0751], ["Ga", 0.5058, 0.4998, 0.078], ["Ga", 0.7476, 0.7457, 0.0796], ["P", 0.1237, 0.3673, 0.0433], ["As", 0.3782, 0.1219, 0.0372], ["P", 0.1357, 0.8869, 0.0367], ["As", 0.3721, 0.6233, 0.0421], ["P", 0.6199, 0.3862, 0.0336], ["As", 0.8795, 0.1338, 0.0362], ["P", 0.6257, 0.8663, 0.0428], ["As", 0.865, 0.6197, 0.0374], ["Ga", 0.0049, 0.2732, 0.9972], ["Ga", 0.294, 0.9721, 0.9927], ["Ga", 0.9742, 0.7858, 0.0132], ["Ga", 0.252, 0.4836, 0.008], ["Ga", 0.4815, 0.2681, 0.9977], ["Ga", 0.7488, 0.9887, 0.0068], ["Ga", 0.4896, 0.7582, 0.0049], ["Ga", 0.7077, 0.5338, 0.992], ["O", 0.7068, 0.8974, 0.6797], ["O", 0.6378, 0.0833, 0.985], ["O", 0.8889, 0.3699, 0.4093], ["O", 0.3301, 0.815, 0.4704], ["B", 0.7332, 0.7345, 0.7639], ["O", 0.3072, 0.5155, 0.5519], ["O", 0.8649, 0.1979, 0.8342], ["O", 0.8645, 0.8762, 0.9824], ["B", 0.0101, 0.6164, 0.5748], ["B", 0.8635, 0.9183, 0.4977], ["B", 0.6408, 0.1469, 0.4408], ["O", 0.1883, 0.0991, 0.8546], ["B", 0.8618, 0.8365, 0.9448], ["O", 0.4086, 0.8316, 0.5905], ["B", 0.9576, 0.8178, 0.5518], ["O", 0.6796, 0.5462, 0.5517], ["O", 0.1693, 0.4005, 0.79], ["B", 0.9196, 0.4238, 0.573], ["O", 0.5716, 0.1184, 0.4107], ["B", 0.5435, 0.3442, 0.542], ["B", 0.8363, 0.274, 0.8627], ["O", 0.6036, 0.015, 0.599], ["B", 0.4568, 0.83, 0.5552], ["B", 0.3161, 0.5187, 0.5138], ["O", 0.7574, 0.1604, 0.6084], ["B", 0.6575, 0.5032, 0.5164], ["B", 0.4886, 0.2981, 0.7071], ["O", 0.2978, 0.6194, 0.4923], ["O", 0.2057, 0.59, 0.9159], ["B", 0.388, 0.9049, 0.45], ["O", 0.7341, 0.8463, 0.7799], ["B", 0.6104, 0.9937, 0.5618], ["B", 0.2866, 0.3871, 0.7181], ["O", 0.3554, 0.4533, 0.8189], ["B", 0.5336, 0.6441, 0.9355], ["B", 0.6431, 0.4805, 0.5822], ["B", 0.3053, 0.1228, 0.4621], ["B", 0.8789, 0.4713, 0.8351], ["O", 0.0671, 0.8674, 0.5577], ["B", 0.1939, 0.1597, 0.9514], ["O", 0.7556, 0.7954, 0.9318], ["O", 0.941, 0.5774, 0.8396], ["B", 0.2923, 0.8598, 0.5989], ["O", 0.5314, 0.2262, 0.951], ["B", 0.5088, 0.1046, 0.6742], ["B", 0.5852, 0.782, 0.4444], ["O", 0.0788, 0.9647, 0.8166], ["O", 0.9845, 0.767, 0.864], ["B", 0.2392, 0.6802, 0.637], ["O", 0.6766, 0.5726, 0.486], ["O", 0.0784, 0.948, 0.8834], ["O", 0.9068, 0.8782, 0.4044], ["O", 0.6102, 0.6631, 0.9071], ["O", 0.9325, 0.7066, 0.5657], ["O", 0.2042, 0.6518, 0.6718], ["O", 0.6551, 0.0772, 0.9198], ["O", 0.7469, 0.6352, 0.7854], ["B", 0.2506, 0.4857, 0.8009], ["O", 0.149, 0.7882, 0.7907], ["B", 0.1156, 0.0009, 0.8505], ["B", 0.0907, 0.1251, 0.4461], ["B", 0.2016, 0.6044, 0.7065], ["O", 0.5184, 0.3289, 0.8295], ["B", 0.571, 0.2254, 0.8241], ["B", 0.6083, 0.1312, 0.9512], ["O", 0.3702, 0.0237, 0.4646], ["O", 0.1429, 0.5597, 0.9785], ["O", 0.4467, 0.273, 0.535], ["B", 0.2302, 0.1788, 0.8291], ["O", 0.575, 0.641, 0.9732], ["O", 0.2371, 0.6032, 0.7943], ["B", 0.1809, 0.6864, 0.7724], ["O", 0.4073, 0.7517, 0.5302], ["O", 0.2185, 0.1445, 0.4318], ["B", 0.669, 0.4313, 0.7145], ["B", 0.908, 0.4854, 0.9508], ["O", 0.7032, 0.7765, 0.4348], ["O", 0.16, 0.7338, 0.4233], ["O", 0.3504, 0.4347, 0.9161], ["B", 0.0747, 0.1419, 0.5182], ["O", 0.3514, 0.9058, 0.4086], ["O", 0.7188, 0.7245, 0.7257], ["O", 0.2156, 0.4843, 0.7135], ["O", 0.3467, 0.4165, 0.4954], ["O", 0.0431, 0.0107, 0.4259], ["O", 0.3948, 0.8554, 0.979], ["O", 0.2584, 0.0571, 0.9517], ["O", 0.8675, 0.3238, 0.5873], ["B", 0.9616, 0.9209, 0.4369], ["B", 0.0558, 0.8626, 0.7968], ["O", 0.4129, 0.6351, 0.9284], ["B", 0.0088, 0.851, 0.8904], ["B", 0.1982, 0.2921, 0.7733], ["O", 0.5267, 0.6777, 0.4533], ["O", 0.3257, 0.2488, 0.8405], ["B", 0.3491, 0.732, 0.4972], ["O", 0.0, 0.5404, 0.9302], ["B", 0.6547, 0.1039, 0.6202], ["B", 0.7318, 0.1155, 0.8931], ["O", 0.9197, 0.3584, 0.4746], ["O", 0.2308, 0.7983, 0.6258], ["O", 0.9647, 0.5168, 0.5934], ["B", 0.9594, 0.3447, 0.5105], ["B", 0.3152, 0.35, 0.9415], ["O", 0.0297, 0.2547, 0.5237], ["B", 0.6993, 0.4506, 0.6472], ["O", 0.9441, 0.8388, 0.7824], ["O", 0.4602, 0.7841, 0.6992], ["B", 0.7929, 0.2763, 0.6139], ["O", 0.2741, 0.5919, 0.6122], ["O", 0.6718, 0.5197, 0.6167], ["O", 0.7821, 0.9996, 0.485], ["O", 0.8422, 0.0116, 0.8048], ["O", 0.6033, 0.3928, 0.512], ["B", 0.8393, 0.9005, 0.7901], ["O", 0.7357, 0.468, 0.7438], ["O", 0.5951, 0.4901, 0.4295], ["O", 0.2419, 0.9564, 0.5805], ["O", 0.8763, 0.3901, 0.8635], ["O", 0.9468, 0.8783, 0.4715], ["B", 0.1165, 0.5613, 0.9414], ["O", 0.8671, 0.8763, 0.5329], ["O", 0.7974, 0.6671, 0.8785], ["O", 0.7664, 0.2349, 0.892], ["O", 0.5533, 0.8974, 0.5452], ["O", 0.459, 0.1812, 0.6993], ["O", 0.8216, 0.4447, 0.8025], ["O", 0.1687, 0.6802, 0.7347], ["B", 0.8208, 0.0811, 0.8347], ["B", 0.2363, 0.5771, 0.5765], ["B", 0.9414, 0.3095, 0.4409], ["O", 0.9198, 0.3862, 0.9724], ["O", 0.5777, 0.3751, 0.5776], ["O", 0.5229, 0.8892, 0.4438], ["O", 0.3498, 0.3722, 0.9796], ["B", 0.7675, 0.5166, 0.7766], ["B", 0.9085, 0.6694, 0.8622], ["O", 0.6117, 0.119, 0.4772], ["B", 0.1206, 0.6292, 0.428], ["O", 0.7417, 0.213, 0.4345], ["O", 0.3658, 0.3653, 0.41], ["B", 0.371, 0.3001, 0.506], ["O", 0.2447, 0.2891, 0.7383], ["O", 0.0194, 0.2212, 0.4321], ["O", 0.187, 0.1883, 0.7935], ["O", 0.0859, 0.1681, 0.9686], ["O", 0.3123, 0.2135, 0.4869], ["O", 0.7968, 0.5408, 0.9497], ["B", 0.6006, 0.5756, 0.4556], ["O", 0.2428, 0.2592, 0.9324], ["O", 0.6015, 0.3287, 0.7178], ["B", 0.3931, 0.3437, 0.8301], ["O", 0.9687, 0.8404, 0.9271], ["O", 0.7783, 0.0339, 0.8682], ["B", 0.4642, 0.885, 0.6856], ["O", 0.4574, 0.9915, 0.6707], ["O", 0.103, 0.0793, 0.5496], ["O", 0.6223, 0.1299, 0.8187], ["O", 0.1278, 0.6221, 0.5644], ["B", 0.7078, 0.8142, 0.7019], ["B", 0.7263, 0.706, 0.9064], ["B", 0.6865, 0.0612, 0.5008], ["O", 0.7537, 0.3411, 0.6439], ["O", 0.0724, 0.5266, 0.4282], ["B", 0.1356, 0.9684, 0.5621], ["O", 0.5989, 0.1426, 0.6519], ["O", 0.4018, 0.3861, 0.7054], ["O", 0.093, 0.0924, 0.484], ["B", 0.3242, 0.5555, 0.9198], ["O", 0.9264, 0.4337, 0.5345], ["O", 0.6744, 0.4939, 0.6817], ["O", 0.6718, 0.0688, 0.5385]]}, "structure_after_r2scan": {"lattice_angstrom": [[11.115, 0.0, 0.0], [0.0, 11.115, 0.0], [0.0, 0.0, 35.789]], "sites_fractional": [["Ga", 0.9964, 0.9899, 0.3745], ["Ga", 0.2711, 0.2555, 0.3912], ["Ga", 0.991, 0.472, 0.3833], ["Ga", 0.262, 0.7841, 0.3847], ["Ga", 0.4966, 0.9827, 0.3907], ["Ga", 0.7549, 0.2714, 0.3881], ["Ga", 0.4843, 0.4613, 0.3942], ["Ga", 0.7665, 0.7808, 0.3905], ["P", 0.1321, 0.3644, 0.3497], ["As", 0.3771, 0.1188, 0.3497], ["P", 0.1305, 0.875, 0.3422], ["As", 0.3791, 0.6231, 0.3556], ["P", 0.6208, 0.3748, 0.3496], ["As", 0.8681, 0.1331, 0.3475], ["P", 0.6276, 0.8749, 0.3498], ["As", 0.8726, 0.6264, 0.3528], ["Ga", 0.007, 0.2499, 0.3097], ["Ga", 0.2509, 0.0081, 0.3083], ["Ga", 0.0009, 0.7435, 0.3097], ["Ga", 0.2488, 0.503, 0.3126], ["Ga", 0.5032, 0.2459, 0.3112], ["Ga", 0.7423, 0.0009, 0.31], ["Ga", 0.5039, 0.7454, 0.3123], ["Ga", 0.7426, 0.5012, 0.3116], ["P", 0.125, 0.125, 0.2718], ["As", 0.375, 0.375, 0.2718], ["P", 0.125, 0.625, 0.2718], ["As", 0.375, 0.875, 0.2718], ["P", 0.625, 0.125, 0.2718], ["As", 0.875, 0.375, 0.2718], ["P", 0.625, 0.625, 0.2718], ["As", 0.875, 0.875, 0.2718], ["Ga", 0.0044, 0.0, 0.2329], ["Ga", 0.2456, 0.25, 0.2329], ["Ga", 0.0044, 0.5, 0.2329], ["Ga", 0.2456, 0.75, 0.2329], ["Ga", 0.5044, 0.0, 0.2329], ["Ga", 0.7456, 0.25, 0.2329], ["Ga", 0.5044, 0.5, 0.2329], ["Ga", 0.7456, 0.75, 0.2329], ["P", 0.125, 0.375, 0.1941], ["As", 0.375, 0.125, 0.1941], ["P", 0.125, 0.875, 0.1941], ["As", 0.375, 0.625, 0.1941], ["P", 0.625, 0.375, 0.1941], ["As", 0.875, 0.125, 0.1941], ["P", 0.625, 0.875, 0.1941], ["As", 0.875, 0.625, 0.1941], ["Ga", 0.0044, 0.25, 0.1553], ["Ga", 0.2456, 0.0, 0.1553], ["Ga", 0.0044, 0.75, 0.1553], ["Ga", 0.2456, 0.5, 0.1553], ["Ga", 0.5044, 0.25, 0.1553], ["Ga", 0.7456, 0.0, 0.1553], ["Ga", 0.5044, 0.75, 0.1553], ["Ga", 0.7456, 0.5, 0.1553], ["P", 0.125, 0.125, 0.1165], ["As", 0.375, 0.375, 0.1165], ["P", 0.125, 0.625, 0.1165], ["As", 0.375, 0.875, 0.1165], ["P", 0.625, 0.125, 0.1165], ["As", 0.875, 0.375, 0.1165], ["P", 0.625, 0.625, 0.1165], ["As", 0.875, 0.875, 0.1165], ["Ga", 0.0051, 0.0074, 0.0764], ["Ga", 0.2507, 0.2404, 0.0778], ["Ga", 0.0041, 0.4999, 0.0779], ["Ga", 0.2409, 0.7516, 0.0778], ["Ga", 0.5055, 0.0022, 0.0776], ["Ga", 0.7454, 0.2518, 0.0751], ["Ga", 0.5067, 0.4989, 0.0779], ["Ga", 0.748, 0.7453, 0.0795], ["P", 0.1237, 0.3659, 0.0433], ["As", 0.3802, 0.1222, 0.0362], ["P", 0.1369, 0.8873, 0.0364], ["As", 0.3718, 0.6214, 0.0421], ["P", 0.6221, 0.3853, 0.0339], ["As", 0.8797, 0.1324, 0.0358], ["P", 0.6257, 0.8657, 0.0427], ["As", 0.8662, 0.6196, 0.0369], ["Ga", 0.0059, 0.2712, 0.997], ["Ga", 0.2956, 0.9708, 0.9924], ["Ga", 0.9752, 0.7862, 0.0128], ["Ga", 0.2532, 0.481, 0.008], ["Ga", 0.4877, 0.2671, 0.9968], ["Ga", 0.748, 0.9878, 0.0065], ["Ga", 0.4896, 0.7565, 0.0054], ["Ga", 0.71, 0.533, 0.9922], ["O", 0.6584, 0.9153, 0.6655], ["O", 0.6355, 0.0757, 0.9829], ["O", 0.8873, 0.3671, 0.4078], ["O", 0.3191, 0.805, 0.4659], ["B", 0.705, 0.7621, 0.7486], ["O", 0.2711, 0.5323, 0.5524], ["O", 0.8409, 0.2241, 0.8231], ["O", 0.8634, 0.8736, 0.9822], ["B", 0.9677, 0.6043, 0.5784], ["B", 0.8558, 0.9063, 0.4961], ["B", 0.6384, 0.1445, 0.4405], ["O", 0.1418, 0.1395, 0.856], ["B", 0.8573, 0.838, 0.9444], ["O", 0.3721, 0.8548, 0.5869], ["B", 0.9145, 0.8024, 0.5562], ["O", 0.6677, 0.5251, 0.5577], ["O", 0.1303, 0.4503, 0.7926], ["B", 0.8931, 0.4104, 0.5711], ["O", 0.5725, 0.1136, 0.41], ["B", 0.4709, 0.3759, 0.551], ["B", 0.8367, 0.3002, 0.8531], ["O", 0.567, 0.0176, 0.5949], ["B", 0.4215, 0.8377, 0.5523], ["B", 0.2682, 0.5197, 0.5143], ["O", 0.7334, 0.1458, 0.6072], ["B", 0.617, 0.5074, 0.5231], ["B", 0.4418, 0.3341, 0.6964], ["O", 0.2711, 0.6156, 0.4901], ["O", 0.2047, 0.5924, 0.9157], ["B", 0.3805, 0.9002, 0.4484], ["O", 0.7115, 0.8774, 0.761], ["B", 0.586, 0.9872, 0.5586], ["B", 0.2541, 0.4303, 0.7212], ["O", 0.309, 0.5027, 0.8253], ["B", 0.5325, 0.6421, 0.9366], ["B", 0.6198, 0.4696, 0.5886], ["B", 0.3, 0.1188, 0.464], ["B", 0.8618, 0.5025, 0.825], ["O", 0.0108, 0.8602, 0.5711], ["B", 0.1963, 0.1581, 0.952], ["O", 0.75, 0.7969, 0.9319], ["O", 0.9194, 0.6113, 0.8297], ["B", 0.2556, 0.8772, 0.5961], ["O", 0.5516, 0.2368, 0.9505], ["B", 0.4598, 0.1353, 0.6649], ["B", 0.5773, 0.7756, 0.4458], ["O", 0.0247, 0.0095, 0.8179], ["O", 0.9653, 0.7914, 0.8601], ["B", 0.2133, 0.7048, 0.6377], ["O", 0.6622, 0.5552, 0.4916], ["O", 0.0578, 0.9694, 0.8828], ["O", 0.9023, 0.8781, 0.4054], ["O", 0.6076, 0.6607, 0.9077], ["O", 0.8864, 0.6912, 0.5698], ["O", 0.1819, 0.6753, 0.6728], ["O", 0.6995, 0.1036, 0.9214], ["O", 0.7306, 0.6684, 0.7714], ["B", 0.2099, 0.5363, 0.8043], ["O", 0.1196, 0.8437, 0.7908], ["B", 0.076, 0.0372, 0.8513], ["B", 0.0882, 0.1241, 0.446], ["B", 0.1805, 0.6487, 0.7095], ["O", 0.468, 0.3784, 0.8416], ["B", 0.5252, 0.276, 0.8428], ["B", 0.6292, 0.1414, 0.9506], ["O", 0.3605, 0.016, 0.4649], ["O", 0.1441, 0.5547, 0.9779], ["O", 0.3778, 0.3003, 0.5453], ["B", 0.1809, 0.2247, 0.8316], ["O", 0.575, 0.638, 0.9739], ["O", 0.1995, 0.6535, 0.7963], ["B", 0.1552, 0.7406, 0.7733], ["O", 0.3673, 0.7557, 0.5295], ["O", 0.2163, 0.1489, 0.4338], ["B", 0.6426, 0.442, 0.712], ["B", 0.9085, 0.483, 0.9506], ["O", 0.6945, 0.7657, 0.4348], ["O", 0.1455, 0.7333, 0.4206], ["O", 0.3467, 0.4354, 0.9161], ["B", 0.0455, 0.134, 0.5169], ["O", 0.3468, 0.9061, 0.4071], ["O", 0.6702, 0.7434, 0.7118], ["O", 0.1893, 0.5329, 0.722], ["O", 0.2638, 0.4065, 0.4987], ["O", 0.0449, 0.0065, 0.426], ["O", 0.3946, 0.8523, 0.9791], ["O", 0.2633, 0.0569, 0.9513], ["O", 0.8387, 0.3053, 0.5813], ["B", 0.9623, 0.9176, 0.4372], ["B", 0.0188, 0.9086, 0.7962], ["O", 0.4117, 0.6332, 0.9301], ["B", 0.9929, 0.8678, 0.8885], ["B", 0.1593, 0.3416, 0.7767], ["O", 0.5218, 0.6743, 0.459], ["O", 0.2744, 0.2953, 0.844], ["B", 0.3243, 0.7287, 0.4949], ["O", 0.0005, 0.5368, 0.9298], ["B", 0.6219, 0.1033, 0.6164], ["B", 0.7549, 0.1437, 0.8901], ["O", 0.9179, 0.3593, 0.4729], ["O", 0.2051, 0.8225, 0.6264], ["O", 0.9274, 0.499, 0.5951], ["B", 0.9497, 0.3433, 0.5092], ["B", 0.3148, 0.3502, 0.9419], ["O", 0.0153, 0.2508, 0.5232], ["B", 0.7206, 0.43, 0.6505], ["O", 0.9132, 0.8773, 0.779], ["O", 0.4265, 0.8051, 0.6839], ["B", 0.7815, 0.2577, 0.6117], ["O", 0.2449, 0.6163, 0.6125], ["O", 0.6661, 0.494, 0.6228], ["O", 0.7806, 0.9941, 0.4834], ["O", 0.7808, 0.0388, 0.7968], ["O", 0.5139, 0.4386, 0.5206], ["B", 0.8029, 0.9324, 0.7803], ["O", 0.6471, 0.4844, 0.7474], ["O", 0.5927, 0.4924, 0.4312], ["O", 0.1945, 0.9616, 0.5753], ["O", 0.8784, 0.4157, 0.8511], ["O", 0.9479, 0.8744, 0.472], ["B", 0.1162, 0.5593, 0.9409], ["O", 0.8426, 0.8504, 0.5291], ["O", 0.7898, 0.6745, 0.8769], ["O", 0.7921, 0.2617, 0.8869], ["O", 0.525, 0.8935, 0.5418], ["O", 0.4036, 0.2231, 0.6847], ["O", 0.788, 0.479, 0.7953], ["O", 0.1568, 0.7373, 0.7351], ["B", 0.8033, 0.1066, 0.8274], ["B", 0.2006, 0.589, 0.5781], ["B", 0.9389, 0.3077, 0.4395], ["O", 0.9196, 0.3837, 0.9723], ["O", 0.5256, 0.3893, 0.5852], ["O", 0.5152, 0.8825, 0.4434], ["O", 0.3534, 0.3706, 0.9795], ["B", 0.7237, 0.5453, 0.7703], ["B", 0.8927, 0.6918, 0.8568], ["O", 0.609, 0.1132, 0.4767], ["B", 0.1155, 0.6269, 0.4278], ["O", 0.7363, 0.2156, 0.435], ["O", 0.3667, 0.3659, 0.4115], ["B", 0.3174, 0.3032, 0.5114], ["O", 0.2173, 0.3345, 0.7432], ["O", 0.0141, 0.2165, 0.431], ["O", 0.137, 0.2379, 0.7963], ["O", 0.0897, 0.1633, 0.9702], ["O", 0.3142, 0.1997, 0.4919], ["O", 0.7979, 0.5395, 0.9497], ["B", 0.5929, 0.5701, 0.4597], ["O", 0.2417, 0.2597, 0.9333], ["O", 0.5597, 0.3563, 0.702], ["B", 0.3438, 0.3923, 0.8372], ["O", 0.9616, 0.8447, 0.9253], ["O", 0.786, 0.0609, 0.8629], ["B", 0.4221, 0.9107, 0.6742], ["O", 0.4047, 0.023, 0.6658], ["O", 0.0306, 0.0568, 0.5459], ["O", 0.5836, 0.1832, 0.8422], ["O", 0.0851, 0.6179, 0.5686], ["B", 0.6573, 0.8316, 0.6876], ["B", 0.721, 0.709, 0.9061], ["B", 0.6824, 0.0507, 0.4994], ["O", 0.7707, 0.3201, 0.6444], ["O", 0.072, 0.5223, 0.4282], ["B", 0.0778, 0.9603, 0.5637], ["O", 0.5593, 0.158, 0.6447], ["O", 0.359, 0.4236, 0.7021], ["O", 0.0874, 0.0918, 0.484], ["B", 0.3222, 0.5567, 0.9202], ["O", 0.9135, 0.4297, 0.5337], ["O", 0.7241, 0.4776, 0.6859], ["O", 0.6644, 0.0495, 0.537]]}, "definitions": "The barrier for holes is the channel's valence edge less the insulator's, and that for electrons is the insulator's conduction edge less the channel's. By our own rule, the glass's valence edge passes over one filled level for every 20 anions, which in oxides usually puts it 0.2 to 0.7 eV under the highest, and with nitrogen can put it further. Its conduction edge passes over up to as many empty levels that are spread over fewer than ten atoms.", "run_times": ["r²SCAN and HSE06 on the channel's crystal in our DFT code (8 atoms): 49 s on 16 vCPUs (AMD EPYC).", "melt, quench and vibrations of the glass with PET-MAD, 6 runs (130 atoms): 1,594 to 1,760 s each on 4 vCPUs (Intel Xeon).", "r²SCAN relaxation of the glass in our DFT code, 6 runs (130 atoms): 505 to 1,236 s each on 16 vCPUs (AMD EPYC, Intel Xeon).", "levels of the glass in our DFT code, once with HSE06 and twice with dielectric-dependent PBE0, 6 runs (130 atoms): 222 to 370 s each on 16 vCPUs (AMD EPYC, Intel Xeon).", "melt and quench of the insulator on the channel with PET-MAD, 10 runs (260 atoms): 599 to 1,691 s each on 16 vCPUs (AMD EPYC, Intel Xeon).", "r²SCAN relaxation of the stack in our DFT code, 10 runs (260 atoms): 242 to 587 s each on 16 vCPUs (AMD EPYC, Intel Xeon)."]}